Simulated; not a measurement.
{"formula": "C16H14IN5", "space_group": "P2_1", "property": "relaxed structure and formation energy", "method": {"name": "r²SCAN+rVV10", "program": "dft", "known_error": "On molecular and organic crystals with hydrogen in our tests, none with a Hubbard U, it put 14 formation energies 0.1 eV per atom below their measured enthalpies, and made volumes 5% too small, on average. Its competing phases and elements may have used any of our builds. Put on one zero, their energies agreed within 0.13 meV per atom in nine of ten, but about one magnetic run in fifty ended in another state."}, "notes": ["The values with spin–orbit coupling rest on a further run, with no atom moved. All the others leave it out.", "The hull is built from a list of measured and predicted phases of these elements, in the same method. Most of those were relaxed by a learned potential and then loosely by DFT, which in a few left the potential's cell as it was.", "The formation energy leaves out zero-point energy, which matters with so much hydrogen, and in our tests those of compounds rich in N–H bonds lay 0.06 to 0.19 eV per atom below their measured enthalpies.", "The cohesive energy is relative to free atoms, and not to free molecules.", "An organic compound can lie far above the hull and still keep, since its bonds change only over high barriers.", "The groups are judged by their atoms' distances, and leave out bonds to metals.", "A label such as C1 counts that element's sites, in the structure's order.", "The formation energy is relative to graphite, H₂ molecules, N₂ molecules and solid I₂.", "Our list of phases has no other structure of this formula, so none was compared.", "In a crystal of molecules, the gap in r²SCAN+rVV10 was typically 35 to 45% narrower than by G₀W₀ in our tests."], "structure": {"cell": {"a": 8.216, "b": 8.382, "c": 11.369, "beta": 102.98}, "sites": [["C", "2a", 0.0166, -0.0002, 0.3965], ["C", "2a", 0.054, 0.0923, 0.2885], ["C", "2a", 0.0571, 0.2267, 0.693], ["C", "2a", 0.107, 0.3674, 0.6459], ["C", "2a", 0.1727, 0.1084, 0.7374], ["C", "2a", 0.2075, 0.4329, 0.1826], ["C", "2a", 0.2103, 0.1982, 0.3211], ["C", "2a", 0.2387, 0.5, 0.078], ["C", "2a", 0.2489, 0.2741, 0.2099], ["C", "2a", 0.2744, 0.3883, 0.644], ["C", "2a", 0.3124, 0.4126, 0], ["C", "2a", 0.3286, 0.9877, 0.4575], ["C", "2a", 0.325, 0.1859, 0.1332], ["C", "2a", 0.3403, 0.13, 0.7358], ["C", "2a", 0.3565, 0.2548, 0.0296], ["C", "2a", 0.3907, 0.2701, 0.6893], ["H", "2a", 0.0328, 0.5822, 0.5456], ["H", "2a", 0.0547, 0.6657, 0.7494], ["H", "2a", 0.0735, 0.7111, 0.3056], ["H", "2a", 0.0704, 0.0071, 0.219], ["H", "2a", 0.1334, -0.0012, 0.7735], ["H", "2a", 0.1535, 0.5029, 0.2441], ["H", "2a", 0.1901, 0.2926, 0.3835], ["H", "2a", 0.3129, 0.4971, 0.6065], ["H", "2a", 0.3362, 0.4651, 0.9184], ["H", "2a", 0.3615, 0.0633, 0.1558], ["H", "2a", 0.4304, 0.0371, 0.7695], ["H", "2a", 0.416, 0.186, 0.9705], ["H", "2a", 0.4671, 0.1498, 0.3909], ["H", "2a", 0.5207, 0.2869, 0.6867], ["N", "2a", 0.1756, 0.9376, 0.4652], ["N", "2a", 0.1943, 0.8193, 0.5484], ["N", "2a", 0.3529, 0.8015, 0.587], ["N", "2a", 0.3519, 0.099, 0.3784], ["N", "2a", 0.4424, 0.9035, 0.5343], ["I", "2a", 0.1767, 0.7413, 0.0389]], "relaxed_in": "r²SCAN+rVV10", "before_relaxation": {"source": "a measured one from the Crystallography Open Database", "space_group": "P2_1", "cell": {"a": 8.499, "b": 8.394, "c": 11.73, "beta": 104.19}, "sites": [["C", "2a", 0.0197, 0, 0.3904], ["C", "2a", 0.059, 0.0894, 0.2873], ["C", "2a", 0.0601, 0.231, 0.6969], ["C", "2a", 0.1052, 0.3701, 0.6508], ["C", "2a", 0.1766, 0.112, 0.7404], ["C", "2a", 0.2092, 0.4252, 0.184], ["C", "2a", 0.2124, 0.1963, 0.3231], ["C", "2a", 0.239, 0.491, 0.0834], ["C", "2a", 0.2502, 0.2707, 0.2141], ["C", "2a", 0.2631, 0.3846, 0.6477], ["C", "2a", 0.3096, 0.402, 0.0096], ["C", "2a", 0.3189, 0.978, 0.4564], ["C", "2a", 0.3255, 0.1812, 0.1438], ["C", "2a", 0.337, 0.1351, 0.7364], ["C", "2a", 0.359, 0.2498, 0.0425], ["C", "2a", 0.3788, 0.2715, 0.6908], ["H", "2a", 0.0235, 0.5761, 0.5617], ["H", "2a", 0.0332, 0.6554, 0.7494], ["H", "2a", 0.0474, 0.7158, 0.3006], ["H", "2a", 0.0747, 0.0125, 0.2293], ["H", "2a", 0.1461, 0.0184, 0.7717], ["H", "2a", 0.1608, 0.4867, 0.2318], ["H", "2a", 0.195, 0.2802, 0.3768], ["H", "2a", 0.2946, 0.4762, 0.6146], ["H", "2a", 0.3231, 0.4446, 0.9394], ["H", "2a", 0.354, 0.0759, 0.1632], ["H", "2a", 0.4147, 0.0573, 0.7649], ["H", "2a", 0.415, 0.1913, 0.9978], ["H", "2a", 0.427, 0.1404, 0.379], ["H", "2a", 0.4861, 0.2889, 0.6885], ["N", "2a", 0.1722, 0.9363, 0.4609], ["N", "2a", 0.1896, 0.8139, 0.5397], ["N", "2a", 0.3415, 0.7977, 0.5809], ["N", "2a", 0.3482, 0.0931, 0.3828], ["N", "2a", 0.4328, 0.9015, 0.5332], ["I", "2a", 0.1783, 0.7288, 0.041]]}}, "values": {"formation_energy_eV_per_atom": 0.05, "energy_above_hull_meV_per_atom": 271, "cohesive_energy_eV_per_atom": 4.99, "band_gap_eV": 3.71, "gap_is_direct": false, "least_direct_gap_eV": 3.77, "density_g_per_cm3": 1.76, "volume_Å3_per_atom": 10.6, "magnetic_order": "none", "formation_energy_with_spin_orbit_eV_per_atom": 0.05, "band_gap_with_spin_orbit_eV": 3.7, "least_direct_gap_with_spin_orbit_eV": 3.76, "covalent_groups_of_non_metals_per_formula_unit": {"C16H14IN5": 1}, "dimensions_of_bonding": 0, "is_polar": true, "nearest_neighbours_Å": {"H–N": 1.02, "C–H": 1.08, "N–N": 1.29, "C–N": 1.33, "C–C": 1.39, "C–I": 2.11}, "neighbours": {"C1 and C7": "1 H at 1.09 to 1.10 Å, 1 N at 1.46 Å and 2 C at 1.51 to 1.54 Å", "C2": "2 H at 1.09 Å (108° apart) and 2 C at 1.54 Å (C–C–C 114°)", "C3, C5, C6, C10, C11, C13, C14, C15 and C16": "1 H at 1.08 Å and 2 C at 1.39 Å (C–C–C 118 to 121°)", "C4 and C9": "3 C at 1.39 to 1.51 Å", "C8": "2 C at 1.39 Å (122° apart) and 1 I at 2.11 Å", "C12": "3 N (1 at 1.33, 1 at 1.34 and 1 at 1.35 Å)", "H1, H2, H3, H4, H5, H6, H7, H8, H9, H10, H11, H12 and H14": "1 C at 1.08 to 1.10 Å", "H13": "1 N at 1.02 Å, facing 1 N at 1.92 Å (N–H···N 163°)", "N1": "2 C at 1.35 and 1.46 Å and 1 N at 1.35 Å", "N2 and N3": "2 N at 1.29 to 1.35 Å (106 to 113° apart)", "N4": "1 H at 1.02 Å and 2 C at 1.34 and 1.46 Å (C–N–C 118°)", "N5": "1 C at 1.33 Å and 1 N at 1.35 Å (C–N–N 105°)", "I": "1 C at 2.11 Å"}, "lowest_mixture_of_other_formulas": [{"formula": "C", "share_of_atoms": 0.431}, {"formula": "NH3", "space_group": "P2_13", "share_of_atoms": 0.333, "formation_energy_eV_per_atom": -0.365, "structure_is_from": "the Materials Project"}, {"formula": "NH4I", "space_group": "P4/nmm", "share_of_atoms": 0.167, "formation_energy_eV_per_atom": -0.499, "structure_is_from": "the Materials Project"}, {"formula": "C3H6N6", "space_group": "P2_1/c", "share_of_atoms": 0.069, "formation_energy_eV_per_atom": -0.23}], "energy_above_that_mixture_meV_per_atom": 271}, "measured": ["Measured at 298 K: a = 8.499 Å, b = 8.394 Å, c = 11.730 Å and β = 104.19° (Scheuermann et al., Journal of medicinal chemistry, 2015; COD 1529317). The relaxed volume is 6.0% smaller. In the measured cell, the relaxed fractional coordinates put every atom but H within 0.15 Å of its measured place, and every H within 0.34 Å. A measured place of H is often rough, above all where it was found with X-rays, which hardly see H and put it too near the atom that it is bonded to."], "notes_on_the_results": {"notes": ["DFT reaches this structure both by itself and after a learned potential has taken the relaxation's first steps. No distortion of lower symmetry was looked for, except any that an order of spins or orbitals brings, so the crystal may be unstable against one.", "Its volume ends 6% smaller than in the measured structure from which it began. The calculation leaves out thermal and zero-point expansion.", "The strongest bonds, judged by their lengths, form separate C₁₆H₁₄N₅I groups, and the shortest contact between those is H–N at 1.92 Å. Between atoms other than H it is N–N at 2.91 Å.", "No moments survive from a start with parallel spins.", "The band gap is indirect, from the zone-boundary point k = (0.5, 0, −0.5) to a point near k = (0.04, 0.28, 0.06). The least direct gap lies at a point near k = (0.29, 0.06, 0.06). Here k is in the reciprocal axes of the conventional cell."]}, "run_times": {"relaxation_and_ground_state": ["The learned potential PET-MAD, first guess at the structure, which DFT may not use (72 atoms): 34 s on 4 vCPUs (Intel Xeon).", "r²SCAN+rVV10 single point, 3 runs (72 atoms, 12 k-points): from 8 s to 19 s (spin-polarised) on 16 vCPUs (AMD EPYC), summing to 41 s.", "r²SCAN+rVV10 relaxation, 4 runs (72 atoms): from 22 s (12 k-points, 2 steps) to 39 s (12 k-points, 13 steps) on 16 vCPUs, summing to 2.0 min.", "r²SCAN+rVV10 single point with band energies, 2 runs (72 atoms, 12 k-points): 28 s (bands at 35 k-points) and 56 s (bands at 61 k-points) on 16 vCPUs (AMD EPYC).", "r²SCAN+rVV10+SOC single point with band energies (72 atoms, 12 k-points, bands at 14 k-points): 78 s on 16 vCPUs (Intel Xeon).", "Together these used 88 vCPU-minutes."]}}